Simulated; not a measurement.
{"material": "amorphous Cu₇₁Zr₂₉", "nominal_atomic_percent": {"Cu": 71.0, "Zr": 29.0}, "how_its_cells_were_made": "The learned potential PET-MAD-S 1.6 cooled 6 melts of about 100 atoms (starting temperature 1700 to 2000 K) at 13 to 16 K/ps, with its pressure corrected to DFT's, to 45% of their starting temperature, and then to 300 K in a few ps. VASP, in r²SCAN at one k-point, without spin, then relaxed each glass's atoms and volume at 0 K. So fast a quench leaves more disorder than a real glass has, and the composition may really crystallise or unmix.", "cell": "Number 6 of 6. One cell's values scatter about the glass's.", "atoms_in_the_cell": {"Cu": 72, "Zr": 29}, "structure": {"method": "A learned potential's quench, relaxed in r²SCAN by VASP.", "cubic_cell_side_angstrom": 11.444, "positions_angstrom": {"Cu": [[1.91, 5.32, 11.35], [4.07, 7.84, 3.1], [0.24, 6.9, 10.47], [8.42, 1.69, 3.17], [6.65, 5.04, 10.07], [8.86, 1.63, 7.56], [4.13, 4.98, 10.09], [7.76, 1.47, 9.75], [6.14, 4.86, 0.94], [1.89, 7.93, 1.88], [7.59, 1.51, 0.76], [10.13, 8.57, 3.34], [4.76, 5.31, 2.84], [0.95, 7.64, 8.3], [11.42, 9.76, 5.47], [2.94, 7.23, 9.73], [1.25, 0.19, 9.48], [1.96, 10.07, 7.15], [11.14, 4.3, 10.6], [5.34, 0.17, 0.8], [4.48, 11.44, 3.2], [6.86, 9.16, 9.19], [4.31, 10.72, 5.88], [10.1, 1.45, 1.34], [4.73, 9.25, 10.74], [7.93, 5.67, 6.04], [1.17, 0.44, 0.77], [6.32, 7.05, 2.44], [7.33, 4.85, 3.35], [3.71, 3.98, 1.01], [9.93, 8.4, 0.69], [5.74, 11.4, 9.79], [9.56, 10.65, 1.99], [3.4, 1.54, 1.28], [0.0, 9.82, 8.52], [3.47, 6.63, 7.42], [7.06, 11.24, 2.46], [0.36, 9.72, 1.85], [3.38, 11.39, 10.81], [2.41, 1.25, 3.38], [7.91, 6.59, 8.57], [2.0, 0.43, 5.64], [4.16, 8.26, 5.68], [9.8, 1.86, 5.28], [3.02, 4.21, 6.5], [7.95, 8.88, 2.22], [10.15, 3.41, 3.35], [6.24, 2.36, 8.02], [9.7, 5.73, 4.01], [10.65, 10.63, 11.1], [1.65, 7.94, 6.11], [6.4, 0.64, 4.65], [8.09, 7.51, 4.29], [0.71, 5.57, 6.33], [11.07, 3.3, 8.0], [5.6, 9.25, 1.51], [10.53, 5.87, 8.39], [0.56, 5.01, 3.86], [3.09, 3.59, 3.54], [8.64, 6.5, 1.93], [5.4, 7.06, 9.24], [0.6, 7.4, 4.01], [2.32, 5.61, 2.28], [5.18, 4.24, 4.9], [3.94, 3.18, 8.45], [3.23, 10.06, 1.48], [5.82, 6.56, 4.83], [10.0, 4.33, 6.06], [9.2, 11.07, 9.07], [9.33, 9.78, 7.1], [1.79, 2.24, 7.69], [9.33, 5.93, 10.71]], "Zr": [[1.67, 5.02, 8.7], [2.33, 9.65, 4.06], [7.43, 2.99, 5.48], [1.6, 9.25, 10.78], [4.27, 1.95, 5.55], [5.99, 9.39, 4.13], [6.84, 11.26, 7.27], [7.0, 8.19, 6.69], [7.78, 10.44, 11.38], [4.22, 9.16, 8.17], [11.35, 0.51, 3.57], [10.2, 7.43, 6.19], [0.9, 3.14, 1.77], [2.97, 6.09, 4.77], [10.48, 1.76, 10.23], [4.1, 6.89, 0.61], [8.68, 3.85, 1.0], [5.55, 2.62, 10.77], [5.68, 2.53, 2.61], [9.59, 8.42, 9.53], [8.59, 4.02, 8.65], [11.18, 6.11, 1.51], [11.19, 0.53, 7.07], [5.64, 5.03, 7.46], [0.95, 2.92, 5.27], [2.23, 2.56, 10.53], [3.68, 0.62, 8.27], [7.14, 7.36, 11.31], [8.75, 10.64, 4.69]]}}, "density": {"method": "The volume that VASP's r²SCAN gave after the learned potential's quench.", "known_error": "Against 31 measured amorphous metals it was 3% high on average, and its root-mean-square error in a change was 9%.", "g_per_cm3": 8.0}, "resistivity": {"method": "Calculated by the Kubo–Greenwood formula, in r²SCAN without spin, by our plane-wave PAW DFT code, at 500 eV on a shifted 3×3×3 mesh. The formula's delta function is broadened to a half-width of 0.1 eV at 1/e of its height. The conductivity is averaged over the axes. The structure is VASP's relaxed one, with no thermal motion, so the temperature enters only by the Fermi function. Spin–orbit coupling, localisation beyond the cell, and a real sample's impurities, voids and surfaces are left out.", "known_error": "It narrowly missed our bar on 93 measured amorphous metals with under 40% of Mn, Fe and Co. It was about 10% low on average, and the root-mean-square error of the logarithm was 26% (32% among films), against 53% for one constant. By a split made afterwards, the 71 that are based on transition metals give 21% against 28%, with 83% of clearly different pairs in the right order, where our bar is 85%. All ten that measure over 300 µΩ cm came out at 0.4 to 0.7 of that. Only one of the 93 held nitrogen, and none was a boride or phosphide of an early transition metal.", "at_300_k_microohm_cm": 153.0, "at_other_broadenings_microohm_cm": {"0.05 eV": 154.0, "0.2 eV": 154.0, "0.4 eV": 152.0}, "notes_on_the_results": {"cautions": ["Among the checked alloys that were calculated at 100 to 200 µΩ cm, one constant did as well as this method (22%), so a small difference from another such alloy may not be real."]}}, "density_of_states": {"method": "Our sums over the same levels, in r²SCAN without spin, by our plane-wave PAW DFT code, each broadened by exp(−x²/s²) with s = 0.15 eV, and counting both spins.", "known_error": "It wasn't checked against measurements. A measured Sommerfeld coefficient is larger than the bare one, by the electrons' coupling to vibrations and spins.", "at_the_fermi_level_per_ev_and_atom": 0.64}, "run_times": ["r²SCAN ground state and Kubo–Greenwood sums in our DFT code (101 atoms): 265 s on 16 vCPUs (AMD EPYC)."]}